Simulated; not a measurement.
{"formula": "LaY3Pd4", "space_group": "Pm", "property": "relaxed structure and formation energy", "method": {"name": "r²SCAN", "program": "dft", "known_error": "On alloys and other crystals with few anions or none in our tests, it missed measured formation enthalpies by 0.05 eV per atom and volumes by 1.5% on average. Its competing phases and elements may have used any of our builds. Put on one zero, their energies agreed within 0.13 meV per atom in nine of ten, but about one magnetic run in fifty ended in another state."}, "notes": ["A learned potential took the relaxation's first steps, and DFT finished it. No distortion of lower symmetry was looked for, except any that an order of spins or orbitals brings, so the crystal may be unstable against one.", "The hull is built from a list of measured and predicted phases of these elements, in the same method. Most of those were relaxed by a learned potential and then loosely by DFT, which in a few left the potential's cell as it was.", "In our tests the cohesive energies of 22 transition metals missed by 0.4 eV per atom on average, and a compound carries its elements' errors in proportion.", "The states at the Fermi level are averaged over about 0.1 eV.", "A label such as Y1 counts that element's sites, in the structure's order.", "The formation energy is relative to double hcp La, hcp Y (ferromagnetic in r²SCAN, unlike the real metal; the moments lower that metal by about 40 meV per Y atom) and fcc Pd (ferromagnetic in r²SCAN, unlike the real metal; the moments lower that metal by about 10 meV per Pd atom).", "Our list of phases has no other structure of this formula, so none was compared."], "structure": {"cell": {"a": 5.579, "b": 4.651, "c": 7.102, "beta": 91.31}, "sites": [["La", "1a", 0, 0, 0], ["Y", "1a", 0.2144, 0, 0.5007], ["Y", "1b", 0.4988, 0.5, 0.1356], ["Y", "1b", 0.7098, 0.5, 0.6272], ["Pd", "1a", 0.5107, 0, 0.8549], ["Pd", "1a", 0.6975, 0, 0.3602], ["Pd", "1b", 0.0095, 0.5, 0.2908], ["Pd", "1b", 0.2113, 0.5, 0.7616]], "relaxed_in": "r²SCAN", "before_relaxation": {"source": "a guess, made by putting other elements into another crystal's structure, and relaxing or resizing it with learned potentials", "space_group": "Pm", "cell": {"a": 5.633, "b": 4.582, "c": 7.174, "beta": 90.67}, "sites": [["La", "1a", 0, 0, 0], ["Y", "1a", 0.2024, 0, 0.5], ["Y", "1b", 0.4978, 0.5, 0.1293], ["Y", "1b", 0.6978, 0.5, 0.6222], ["Pd", "1a", 0.5086, 0, 0.8498], ["Pd", "1a", 0.6884, 0, 0.3549], ["Pd", "1b", 0.006, 0.5, 0.2845], ["Pd", "1b", 0.2007, 0.5, 0.7646]]}}, "values": {"formation_energy_eV_per_atom": -0.893, "energy_above_hull_meV_per_atom": 9, "cohesive_energy_eV_per_atom": 4.98, "band_gap_eV": 0.0, "states_at_fermi_level_per_eV_per_atom": 0.66, "unenhanced_sommerfeld_coefficient_mJ_per_K2_per_mol_of_atoms": 1.55, "density_g_per_cm3": 7.49, "volume_Å3_per_atom": 23.03, "magnetic_order": "none", "dimensions_of_bonding": 3, "is_polar": true, "nearest_neighbours_Å": {"La–Pd": 2.9, "Y–Pd": 2.9, "Pd–Pd": 2.93}, "neighbours": {"La": "7 Pd at 2.90 to 3.12 Å and 8 Y at 3.73 to 3.85 Å", "Y1 and Y3": "7 Pd at 2.90 to 3.06 Å, 6 Y at 3.66 to 3.85 Å and 2 La at 3.73 to 3.85 Å", "Y2": "7 Pd at 2.97 to 3.07 Å, 1 Y at 3.66 Å and 4 La (2 at 3.74 and 2 at 3.78 Å)", "Pd1": "2 La at 2.90 and 3.05 Å, 2 Pd at 2.93 Å and 5 Y (1 at 2.98 and 4 at 3.06 Å)", "Pd2": "6 Y at 2.90 to 3.03 Å, 2 Pd at 2.95 Å and 1 La at 3.10 Å", "Pd3 and Pd4": "5 Y at 2.94 to 3.07 Å, 2 Pd at 2.93 to 2.95 Å and 2 La at 3.11 to 3.12 Å"}, "lowest_mixture_of_other_formulas": [{"formula": "YPd", "space_group": "Cmcm", "share_of_atoms": 0.75, "formation_energy_eV_per_atom": -0.921, "structure_is_from": "the Materials Project"}, {"formula": "LaPd", "space_group": "Cmcm", "share_of_atoms": 0.25, "formation_energy_eV_per_atom": -0.844, "structure_is_from": "the Materials Project"}], "energy_above_that_mixture_meV_per_atom": 9}, "notes_on_the_results": {"notes": ["The relaxed crystal is itself among the listed phases, one built by analogy with a form of TbY₃Pd₄.", "No lower state came from starting with parallel or opposed spins."]}, "run_times": {"relaxation_and_ground_state": ["The learned potential PET-MAD, first guess at the structure, which DFT may not use (8 atoms): 11 s on 4 vCPUs (Intel Xeon).", "r²SCAN single point, 9 runs (8 atoms): from 18 s (200 k-points, light settings) to 50 s (180 k-points, spin-polarised, light settings) on 4 vCPUs, summing to 5.0 min.", "r²SCAN single point, 3 runs: from 17 s (8 atoms, 480 k-points) to 24 s (16 atoms, 100 k-points, spin-polarised, light settings) on 16 vCPUs (AMD EPYC), summing to 64 s.", "r²SCAN relaxation (8 atoms, 200 k-points, 6 steps): 19 s on 16 vCPUs (AMD EPYC).", "r²SCAN single point with band energies (8 atoms, 240 k-points, bands at 338 k-points): 22 s on 16 vCPUs (AMD EPYC).", "Together these used 49 vCPU-minutes."]}}